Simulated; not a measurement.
{"formula": "InGa4S7", "space_group": "Pmn2_1", "property": "refractive index and optical absorption", "method": {"name": "r²SCAN+rVV10 by independent particles, moved to HSE06's gap, without excitons, local fields, phonons or spin–orbit coupling", "program": "dft", "known_error": "We have no test on magnets, and in our tests on 54 other crystals with direct gaps over 1.2 eV, it missed the refractive index measured below the gap by 3% on average."}, "notes": ["In a magnet one shift for all transitions is crude, and those within an ion's own shell, which colour many such crystals, are missing.", "Spin–orbit coupling, which is left out, may change the gap and this spectrum.", "The onsets share the error of HSE06's gap. We have no test on such magnets, and in our tests on 44 magnetic insulators of 3d metals HSE06 missed the measured gap by 0.7 eV on average.", "The remaining notes are on the crystal's structure and ground state.", "r²SCAN+rVV10 can choose the wrong magnetic order, or give one to a crystal that really has none."], "caution": "Some of these results are doubtful; see the notes after them.", "values": {"refractive_index_at_long_wavelengths": 2.45, "electronic_permittivity": 5.99, "refractive_index_at_589_nm": 2.59, "refractive_index_at_589_nm_by_polarisation": {"along a": 2.55, "along b": 2.59, "along c": 2.64}, "birefringence_at_long_wavelengths": 0.045, "birefringence_at_589_nm": 0.085, "abbe_number": null, "onset_of_direct_absorption_at_1_per_μm_eV": 1.35, "onset_above_band_gap_eV": 0.05, "onset_of_direct_absorption_at_10_per_μm_eV": 2.8, "direct_absorption_at_589_nm_per_μm": 3.1, "efficiency_of_an_ideal_solar_cell_0.5_μm_thick_by_direct_absorption_percent": 24.4}, "structure": {"cell": {"a": 14.892, "b": 6.299, "c": 5.989}, "sites": [["In", "2a", 0, 0.0518, 0], ["Ga", "4b", 0.1234, 0.3447, 0.4802], ["Ga", "4b", 0.2442, 0.8215, 0.4873], ["S", "2a", 0, 0.1445, 0.5688], ["S", "4b", 0.1179, 0.6756, 0.6042], ["S", "4b", 0.1236, 0.3301, 0.0949], ["S", "4b", 0.2522, 0.1721, 0.5986]], "relaxed_in": "r²SCAN+rVV10", "starting_structure": "a calculated one from the Alexandria database"}, "ground_state": {"method": "r²SCAN+rVV10", "program": "dft", "energy_above_hull_meV_per_atom": 83, "magnetic_order": "antiferromagnetic"}, "notes_on_the_results": {"notes": ["Every transition is moved up by 0.40 eV, which makes the least direct gap 1.33 eV, as in HSE06. The band gap in HSE06 is 1.30 eV, and without phonons nothing is absorbed between the two.", "The transition across r²SCAN+rVV10's least direct gap is weak: its Kane energy 2|p|²/m is 0.02 eV, as a mean over polarisations (0.00 along a, 0.07 along b and 0.00 along c). The first transition at that point whose mean Kane energy is 1 eV or more lies 2.68 eV higher.", "The polarisations' onsets lie close together: their spread, from where one reaches 1 per μm to where all do, is 0.03 eV.", "Up to 8 eV, the mean ε₂, smoothed by 0.1 eV, has peaks of 0.88 at 1.4 eV, 0.71 at 2.0 eV, 1.7 at 2.8 eV and 9.8 at 6.5 eV.", "Light of 589 nm lies above the direct gap, so the index there is the real part of a complex one, which we haven't tested and which can change fast with the wavelength. The mean index rises by 0.1264 from 656 to 486 nm, for an Abbe number of 12.6, which doesn't count, since the crystal absorbs at or near those wavelengths.", "Sunlight (AM1.5G) offers 35.8 mA/cm² above the band gap of 1.30 eV, of which a film 500 nm thick on a mirror, with no reflection at its front, absorbs 26.6. With only the radiative loss of a perfect absorber with that gap, a film's efficiency would be 24.4%.", "The remaining notes are on the crystal's structure and ground state.", "Where a spin is spread over several atoms, as here, the gap in r²SCAN+rVV10 was typically about half of HSE06's in our tests."]}, "run_times": {"this_property": ["HSE06 single point with band energies (48 atoms, 4 k-points, bands at 7 k-points, spin-polarised): 2.4 min on 32 vCPUs (AMD EPYC).", "r²SCAN+rVV10 single point with independent-particle optics (48 atoms, 40 k-points, 20-point k-mesh for the optics, 420 bands, k·p interpolation between the k-points, spin-polarised): 4.3 min on 16 vCPUs (AMD EPYC).", "r²SCAN+rVV10 single point with independent-particle optics (48 atoms, 40 k-points, 1 k-point for the optics, 69 empty bands, spin-polarised): 4.8 min on 16 vCPUs (AMD EPYC).", "Together these used 3.7 vCPU-hours."]}}